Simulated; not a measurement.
{"material": "amorphous SiO₂/largely crystalline HfO₂ with an oxide layer of 75% Ba and 25% Yb", "family": "dipole layers between amorphous silica and largely crystalline hafnia", "design": {"dopant": "Yb", "codopant": "Ba", "share": 75}, "added_cations_1e14_per_cm2": {"Ba": 5.44, "Yb": 1.81}, "method": "Learned potentials made this structure. NEP89 quenched the two films, and PET-MAD relaxed them, and then, with every mass set to 25 u, melted the middle of the stack at 5000 K, held it at 3200 K for 4.5 ps, cooled it to 1400 K in 9 ps and then to 100 K, and relaxed it. r²SCAN in VASP at 420 eV (PAW, Γ point, dipole correction) then relaxed it for up to 12 steps, towards 0.12 eV/Å. Atoms tagged 0 stayed where the potentials put them, and those tagged 2 moved as one body. A threshold shift is the vacuum step of a blank, which is the same stack with a layer of HfO₂, less this stack's. The learned potential is poor for open 4f shells, so it melted Lu in place of Yb, and only the DFT relaxation tells the two apart. There Yb is trivalent, with its 4f electrons held in the core, so their levels are left out of the gap. Our DFT code has no PAW file of Eu, Gd or Yb with 4f in the core, so VASP calculated these cells. The undoped ones are our DFT code's.", "check_against_measurements": "This method missed its check: for six elements, differences between mean shifts were 0.32 V off, where 0.25 was allowed and predicting no change gives 0.44. That supports a large change's direction, and not its size. The other quantities are unchecked. No measured shift was compared for Ba. No measured shift was compared for Yb.", "limits": "There is no silicon channel, gate metal or fixed charge, and the layer was put at the interface by hand. The potentials have no explicit long-range electrostatics. PET-MAD's energies favour large dipoles more than r²SCAN's do, so it probably exaggerates differences between layers. The slab's free faces can set its gap. The melt's height is fixed by an assumed volume for each oxide, which the added thickness mostly repeats.", "note": "This is one small glass. Its step scatters from glass to glass by 0.6 to 1.2 V, depending on the layer, so only the mean of many is a prediction. A state's shares are of its weight inside VASP's PAW spheres, and another division would give other shares.", "zero_of_the_shifts": "The blank only adds HfO₂ to HfO₂, which should shift nothing, yet its vacuum step lies 0.26 ± 0.05 V from that of the stack with no layer, for an unknown cause. So the zero of these shifts is unsure by about that much, and those from the blank were mostly more negative than the measured ones.", "threshold_shift_of_all_cells_V": {"mean": -1.179, "standard_error": 0.086, "cells": 127, "mean_from_the_stack_with_no_layer": -0.911}, "r2SCAN": {"vacuum_step_hafnia_less_silica_eV": 0.403, "slab_gap_eV": 3.541, "highest_filled_state_shares": {"O": 0.84, "Si": 0.0, "Hf": 0.08, "Ba": 0.04, "Yb": 0.04}, "lowest_empty_state_shares": {"O": 0.39, "Si": 0.18, "Hf": 0.04, "Ba": 0.11, "Yb": 0.28}, "threshold_shift_V": -1.693, "largest_force_left_eV_per_angstrom": 0.206, "dopants": {"Ba": {"effective_coordination_number": 5.48, "oxygen_bond_angstrom": 2.66, "share_of_its_oxygens_on_Si": 0.58, "share_of_its_oxygens_on_Hf": 0.46}, "Yb": {"effective_coordination_number": 5.32, "oxygen_bond_angstrom": 2.2, "share_of_its_oxygens_on_Si": 0.27, "share_of_its_oxygens_on_Hf": 0.73}}, "Si_O_Si_bridges": 42, "oxygens_on_one_Si": 12, "O_O_bonds": 0}, "structure_from_the_learned_potentials": {"cell_angstrom": [10.5, 10.5, 29.0], "elements": "O O O Si O Si Si Si Si O O O Si O O Si O O Si O Si O O Si O Si O Si O Si O O O O O Si O O Si O Si O O O O O O Si O O O O O O O Si O Si Si Si Si O Si O O O O O Si O O O O Hf O Hf Hf O O O O O O O O O Hf Hf O O O Hf O Hf O O O O Hf O Hf O O O Hf O Hf Hf O O O O Hf Hf Hf O Hf Hf O Hf O O O Hf Hf Hf O O O Hf O Hf O O O O O O O O Hf O O O O Ba O Ba Yb O O O O Yb Ba Ba O Ba O O Ba", "tags": "10100111100101111100001100001000111111010101001000010001111010110101010022122122122221112121112222212211211121221221111211112212122111212111122211111111111111111", "positions_angstrom": [[0.009, 3.794, 9.432], [8.64, 5.703, 7.446], [2.449, 9.827, 8.85], [5.654, 4.928, 6.636], [6.681, 10.021, 8.745], [5.871, 0.877, 9.081], [6.279, 9.82, 16.828], [2.498, 7.579, 13.921], [1.326, 4.68, 9.147], [6.353, 4.644, 8.082], [8.553, 8.902, 7.327], [6.034, 0.658, 15.998], [1.719, 0.686, 8.427], [7.64, 10.205, 11.839], [5.137, 5.767, 11.472], [10.117, 0.665, 10.384], [4.394, 0.753, 9.76], [0.103, 10.201, 11.613], [2.967, 1.622, 5.858], [2.766, 3.223, 5.547], [8.082, 9.222, 8.825], [2.188, 3.916, 7.916], [7.937, 8.142, 10.019], [1.417, 9.216, 11.717], [8.873, 7.211, 5.299], [7.969, 4.474, 8.293], [9.904, 9.843, 5.287], [2.728, 4.519, 6.5], [9.666, 4.354, 12.019], [0.227, 0.651, 5.828], [0.451, 7.987, 6.668], [4.494, 1.259, 5.364], [7.142, 2.091, 13.132], [9.203, 10.305, 9.38], [8.102, 4.29, 9.9], [2.671, 8.312, 9.321], [1.019, 1.273, 9.75], [5.932, 8.244, 11.721], [8.563, 2.838, 5.905], [3.343, 2.272, 11.654], [8.208, 5.837, 5.875], [6.631, 1.679, 10.338], [2.876, 1.287, 7.452], [5.202, 0.504, 12.233], [8.455, 3.114, 7.518], [5.592, 3.574, 5.771], [2.722, 8.425, 15.27], [9.53, 8.482, 6.114], [0.432, 0.506, 7.443], [6.58, 5.996, 5.828], [1.726, 0.815, 5.165], [1.472, 8.174, 10.447], [4.114, 5.325, 6.762], [0.811, 6.047, 8.454], [7.326, 1.817, 5.489], [7.502, 8.556, 11.585], [2.761, 10.137, 11.669], [3.856, 0.799, 11.371], [4.638, 7.296, 11.52], [1.43, 6.865, 7.202], [6.697, 1.085, 11.951], [1.761, 5.754, 6.051], [9.452, 3.604, 10.642], [9.349, 1.991, 10.913], [8.563, 4.352, 5.219], [2.213, 4.84, 10.437], [5.712, 1.647, 7.603], [3.998, 7.803, 10.091], [5.797, 2.002, 6.032], [8.318, 7.72, 12.667], [2.737, 7.598, 7.833], [9.898, 2.016, 5.524], [8.358, 3.098, 22.021], [9.832, 10.097, 23.406], [8.733, 1.571, 16.225], [9.834, 3.097, 23.406], [1.995, 8.347, 22.303], [5.029, 9.336, 17.79], [0.628, 4.845, 23.773], [3.108, 6.597, 22.018], [1.497, 3.036, 18.121], [5.829, 6.599, 21.824], [8.687, 1.348, 23.834], [3.436, 4.847, 23.832], [8.356, 6.6, 22.022], [4.39, 6.497, 18.425], [5.719, 2.866, 19.596], [3.224, 8.165, 18.699], [0.627, 8.348, 23.776], [7.083, 8.354, 20.212], [5.828, 10.097, 21.825], [5.857, 9.973, 19.737], [7.248, 6.683, 18.163], [0.424, 6.562, 19.576], [0.581, 3.096, 21.818], [5.876, 1.347, 23.781], [3.11, 3.097, 22.017], [8.687, 8.349, 23.835], [4.582, 3.096, 23.408], [4.592, 1.058, 19.578], [7.245, 1.348, 22.31], [3.434, 1.348, 23.831], [0.43, 0.702, 14.961], [1.26, 8.396, 13.104], [7.246, 4.848, 22.308], [2.245, 9.947, 18.313], [5.894, 6.738, 19.673], [0.575, 10.161, 19.649], [0.579, 10.096, 21.819], [6.658, 4.773, 19.925], [0.579, 6.598, 21.819], [8.688, 4.85, 23.833], [8.706, 8.13, 17.62], [7.243, 8.349, 22.311], [1.997, 4.846, 22.303], [1.819, 1.371, 20.132], [8.189, 4.826, 18.062], [2.946, 1.602, 18.399], [10.316, 0.325, 17.836], [4.579, 10.097, 23.409], [0.684, 3.768, 15.353], [4.213, 3.233, 18.367], [2.331, 1.3, 16.531], [0.364, 2.16, 16.364], [1.996, 1.348, 22.302], [9.832, 6.598, 23.406], [9.554, 4.946, 19.79], [5.876, 4.847, 23.778], [1.733, 6.914, 18.089], [4.579, 6.596, 23.408], [5.831, 3.096, 21.824], [8.544, 1.369, 18.428], [7.835, 4.537, 16.042], [9.655, 6.271, 17.648], [3.434, 8.347, 23.83], [7.369, 10.12, 18.146], [0.627, 1.348, 23.773], [7.073, 1.302, 20.135], [1.757, 8.306, 20.218], [9.996, 8.513, 16.156], [0.309, 3.29, 19.741], [3.107, 10.098, 22.018], [8.356, 10.098, 22.022], [5.875, 8.347, 23.783], [6.993, 2.842, 18.009], [10.062, 6.062, 15.048], [3.701, 7.57, 12.809], [4.434, 3.869, 9.958], [1.363, 9.778, 16.196], [9.548, 3.144, 18.039], [9.849, 8.466, 19.281], [9.767, 1.381, 20.021], [1.612, 4.901, 20.171], [7.068, 2.516, 15.656], [2.875, 4.972, 16.915], [1.66, 3.76, 12.895], [4.544, 8.419, 20.168], [8.832, 10.039, 14.311], [7.211, 8.7, 16.139], [2.057, 6.064, 14.247], [7.331, 5.299, 12.662]]}, "structure_after_r2SCAN": {"cell_angstrom": [10.5, 10.5, 29.0], "elements": "O O O Si O Si Si Si Si O O O Si O O Si O O Si O Si O O Si O Si O Si O Si O O O O O Si O O Si O Si O O O O O O Si O O O O O O O Si O Si Si Si Si O Si O O O O O Si O O O O Hf O Hf Hf O O O O O O O O O Hf Hf O O O Hf O Hf O O O O Hf O Hf O O O Hf O Hf Hf O O O O Hf Hf Hf O Hf Hf O Hf O O O Hf Hf Hf O O O Hf O Hf O O O O O O O O Hf O O O O Ba O Ba Yb O O O O Yb Ba Ba O Ba O O Ba", "tags": "10100111100101111100001100001000111111010101001000010001111010110101010022122122122221112121112222212211211121221221111211112212122111212111122211111111111111111", "positions_angstrom": [[0.037, 3.84, 9.554], [8.64, 5.703, 7.446], [2.399, 9.807, 8.858], [5.654, 4.928, 6.636], [6.681, 10.021, 8.745], [5.868, 0.864, 9.045], [6.528, 9.6, 16.23], [2.749, 7.519, 13.811], [1.349, 4.693, 9.163], [6.353, 4.644, 8.082], [8.553, 8.902, 7.327], [6.36, 0.417, 15.351], [1.719, 0.686, 8.427], [7.726, 10.131, 11.658], [5.154, 5.729, 11.41], [10.129, 0.667, 10.367], [4.397, 0.706, 9.706], [0.159, 10.136, 11.53], [2.967, 1.622, 5.858], [2.766, 3.223, 5.547], [8.082, 9.222, 8.825], [2.188, 3.916, 7.916], [8.018, 8.056, 9.917], [1.511, 9.218, 11.721], [8.873, 7.211, 5.299], [7.969, 4.474, 8.293], [9.904, 9.843, 5.287], [2.728, 4.519, 6.5], [9.545, 4.394, 12.077], [0.227, 0.651, 5.828], [0.451, 7.987, 6.668], [4.494, 1.259, 5.364], [7.222, 2.03, 12.946], [9.204, 10.323, 9.358], [8.084, 4.264, 9.884], [2.743, 8.31, 9.319], [1.029, 1.306, 9.738], [6.144, 8.067, 11.698], [8.563, 2.838, 5.905], [3.571, 2.269, 11.644], [8.208, 5.837, 5.875], [6.652, 1.664, 10.265], [2.876, 1.287, 7.452], [5.307, 0.344, 12.123], [8.455, 3.114, 7.518], [5.592, 3.574, 5.771], [3.064, 8.234, 15.219], [9.53, 8.482, 6.114], [0.432, 0.506, 7.443], [6.58, 5.996, 5.828], [1.726, 0.815, 5.165], [1.624, 8.11, 10.513], [4.114, 5.325, 6.762], [0.811, 6.047, 8.454], [7.326, 1.817, 5.489], [7.674, 8.468, 11.492], [2.793, 10.199, 11.632], [3.959, 0.767, 11.334], [4.768, 7.282, 11.41], [1.43, 6.865, 7.202], [6.768, 0.99, 11.82], [1.761, 5.754, 6.051], [9.398, 3.634, 10.698], [9.386, 1.995, 10.935], [8.563, 4.352, 5.219], [2.301, 4.871, 10.401], [5.712, 1.647, 7.603], [4.151, 7.876, 9.997], [5.797, 2.002, 6.032], [8.586, 7.696, 12.529], [2.737, 7.598, 7.833], [9.898, 2.016, 5.524], [8.614, 2.946, 21.394], [10.088, 9.944, 22.779], [8.97, 1.531, 15.713], [10.09, 2.945, 22.779], [2.251, 8.194, 21.676], [5.27, 9.183, 17.184], [0.884, 4.693, 23.146], [3.364, 6.444, 21.391], [1.701, 2.867, 17.594], [6.085, 6.446, 21.197], [8.943, 1.196, 23.207], [3.692, 4.695, 23.205], [8.612, 6.448, 21.395], [4.62, 6.347, 17.797], [5.951, 2.7, 19.019], [3.452, 8.009, 17.995], [0.883, 8.195, 23.149], [7.319, 8.207, 19.581], [6.084, 9.945, 21.198], [6.088, 9.805, 19.126], [7.448, 6.531, 17.598], [0.668, 6.436, 19.004], [0.838, 2.944, 21.191], [6.132, 1.194, 23.154], [3.366, 2.945, 21.39], [8.944, 8.197, 23.208], [4.838, 2.944, 22.781], [4.855, 0.898, 18.941], [7.501, 1.196, 21.683], [3.691, 1.196, 23.204], [0.684, 0.78, 14.381], [1.457, 8.473, 13.173], [7.503, 4.696, 21.681], [2.485, 9.829, 17.707], [6.092, 6.599, 19.071], [0.842, 10.015, 19.055], [0.835, 9.944, 21.192], [6.899, 4.618, 19.298], [0.836, 6.445, 21.192], [8.944, 4.697, 23.206], [8.917, 7.968, 17.117], [7.499, 8.196, 21.684], [2.253, 4.693, 21.676], [2.087, 1.195, 19.552], [8.382, 4.707, 17.542], [3.187, 1.459, 17.838], [10.597, 0.253, 17.242], [4.835, 9.944, 22.782], [0.843, 3.783, 15.008], [4.431, 3.095, 17.833], [2.583, 1.242, 15.959], [0.56, 2.106, 15.902], [2.252, 1.195, 21.675], [10.088, 6.445, 22.778], [9.78, 4.841, 19.227], [6.133, 4.694, 23.151], [1.94, 6.739, 17.514], [4.836, 6.443, 22.781], [6.087, 2.944, 21.197], [8.775, 1.225, 17.883], [7.903, 4.467, 15.501], [9.836, 6.136, 17.086], [3.69, 8.195, 23.203], [7.628, 9.963, 17.525], [0.883, 1.196, 23.146], [7.318, 1.141, 19.53], [2.015, 8.166, 19.589], [10.219, 8.46, 15.696], [0.512, 3.18, 19.179], [3.363, 9.945, 21.391], [8.612, 9.946, 21.394], [6.131, 8.195, 23.156], [7.205, 2.674, 17.442], [10.299, 6.091, 14.498], [3.862, 7.714, 12.661], [4.513, 3.861, 9.939], [1.56, 9.761, 15.651], [9.73, 3.03, 17.526], [10.092, 8.348, 18.715], [10.018, 1.228, 19.438], [1.848, 4.754, 19.559], [7.223, 2.387, 15.193], [3.079, 4.802, 16.406], [1.623, 3.487, 12.664], [4.767, 8.271, 19.497], [9.028, 10.046, 14.019], [7.424, 8.419, 15.585], [2.312, 5.986, 13.925], [7.248, 5.468, 12.954]]}, "run_times": ["melt and quench of 2 cells with the learned potential PET-MAD, 64 runs (161 atoms): 2,278 to 5,481 s each on 4 vCPUs (AMD EPYC, Intel Xeon).", "r²SCAN relaxation in VASP, 127 runs (161 atoms): 1,347 to 9,140 s each on 16 vCPUs (AMD EPYC, Intel Xeon).", "HSE06 single point in VASP, 4 runs (161 atoms): 1,898 to 2,344 s each on 16 vCPUs (AMD EPYC)."]}